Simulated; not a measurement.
{"formula": "SrPd2Pt", "space_group": "R-3m", "property": "electric field gradients and quadrupole couplings", "method": {"name": "r²SCAN", "program": "our DFT code", "known_error": "These runs use's own PAW data, which differ from the ground state's."}, "notes": ["The gradients are for atoms at rest. Vzz is the tensor's principal value of largest size. A coupling is the size of eQVzz/h, for the isotope's tabulated quadrupole moment Q (Stone, IAEA, INDC(NDS)-0833, 2021). A site's number counts its element's sites in the structure's order.", "Spin–orbit coupling is left out, which can move the gradients at and beside Pt. In our tests it moved some heavy elements' by next to nothing, and Bi's in Bi₂Se₃ by over half."], "caution": "Some of these results are doubtful; see the notes after them.", "structure": {"cell": {"a": 5.501, "c": 26.566}, "sites": [["Sr", "3a", 0, 0, 0], ["Sr", "6c", 0, 0, 0.14], ["Pd", "18h", 0.1661, 0.8339, 0.2507], ["Pt", "3b", 0, 0, 0.5], ["Pt", "6c", 0, 0, 0.3321]], "relaxed_in": "r²SCAN", "starting_structure": "a calculated one from the Open Quantum Materials Database"}, "values": {"sites": {"Sr1": {"Vzz_1e21_V_per_m2": 9.37, "asymmetry": 0.0, "isotope": "87Sr", "quadrupole_coupling_size_MHz": 69.1, "highest_NQR_line_MHz": 11.5}, "Sr2": {"Vzz_1e21_V_per_m2": 1.33, "asymmetry": 0.0, "isotope": "87Sr", "quadrupole_coupling_size_MHz": 9.79, "highest_NQR_line_MHz": 1.63}, "Pd": {"Vzz_1e21_V_per_m2": -6.8, "asymmetry": 0.11, "isotope": "105Pd", "quadrupole_coupling_size_MHz": 109, "highest_NQR_line_MHz": 32.5}, "Pt1": {"Vzz_1e21_V_per_m2": -24.2, "asymmetry": 0.0, "Vzz_axis": "along c"}, "Pt2": {"Vzz_1e21_V_per_m2": -8.11, "asymmetry": 0.0, "Vzz_axis": "along c"}}}, "ground_state": {"method": "r²SCAN", "program": "our DFT code", "energy_above_hull_meV_per_atom": 59, "magnetic_order": "none"}, "notes_on_the_results": {"notes": ["By Löwdin's projections in our DFT code, Pt1's d orbitals hold 9.05 electrons, and dxy + dx²−y² − (dxz + dyz)/2 − dz² is +0.16, with z along the axis of Vzz; Pt2's d orbitals hold 9.10 electrons, and dxy + dx²−y² − (dxz + dyz)/2 − dz² is +0.22, with z along the axis of Vzz. These counts move charge from anions to cations, so they compare only between sites with like neighbours, and to about 0.03 electron. A positive imbalance makes Vzz more positive, but uneven p orbitals, which aren't counted, often outweigh it.", "The gradient at Pd, Pt1 and Pt2 is what is left of large parts that cancel. In our repeats of gradients over 0.3 × 10²¹ V/m² that passed our other checks, our DFT code's and VASP's sizes differed by over a quarter at 3 of 36 sites of Pd.", "At Sr1, Sr2 and Pd, a coarser mesh of k-points may change the gradient by up to a quarter, or by 0.04 × 10²¹ V/m² where it is small.", "We haven't compared a gradient at Pt1 and Pt2 with measurement, so the known error doesn't cover it."]}, "run_times": {"this_property": ["Our DFT code, r²SCAN single point with electric field gradients (12 atoms, 864 k-points): 58 s on 4 vCPUs (Intel Xeon).", "Our DFT code, r²SCAN single point with electric field gradients on a coarser k-mesh as a check (12 atoms, 500 k-points): 60 s on 4 vCPUs (Intel Xeon).", "Our DFT code, r²SCAN single point (12 atoms, 500 k-points): 86 s on 4 vCPUs (Intel Xeon).", "Together these used 14 vCPU-minutes."]}}